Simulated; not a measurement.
{"title": "CH₃F breaking its C–F bond, on bare β-Mo₂N(001)", "sort": "an etchant's dissociation", "process": "chemical etching, by neutral molecules or atoms in a vacuum, with no ions, light or solvent", "equation": "the surface + CH₃F(g) → CH₃ (on 1 Mo) + F (on 1 Mo)", "notation": "A star marks an atom that is bound to the rest of the solid, a dot a dangling bond, and (g) one molecule or atom in the gas.", "surface": "bare β-Mo₂N(001).", "molecules": ["CH₃F, fluoromethane"], "series": [{"series": "A molecule breaks one of its bonds on a bare surface (the surface: bare β-Mo₂N(001))", "what_changes": "the etchant", "here": "CH₃F"}, {"series": "A molecule breaks one of its bonds on a bare surface (the etchant: CH₃F)", "what_changes": "the surface and its site", "here": "bare β-Mo₂N(001)"}], "method": {"slab": "The slab was cut from the bulk crystal, with 4 atomic layers. The lowest 2 are held at the bulk's places. The best arrangements from annealing with the learned potential PET-MAD-S were at most 0.01 eV lower in DFT. For this record DFT relaxed all but the 48 held atoms of the slab's 96 (Mo₆₄N₃₂), in a periodic cell of 12.01 by 12.01 Å at 90° (1.44 nm²) that is 22.5 Å high.", "dft": "Plane-wave PAW DFT, with a cutoff of 570 eV (around which the plane waves fade out), a 3×3 mesh of k-points centred on Γ, Gaussian smearing of 0.2 eV and a dipole correction. Each gas is one molecule in a box, at the same cutoff. Structures were converged on r²SCAN+rVV10's own forces, to 0.03 eV/Å unless a doubt says otherwise, by our optimiser, in which a learned potential only chooses the next point. Each energy is then a single point with a search for lower electronic states, magnetic ones included. The values in rev-vdW-DF2 and RPBE are such single points on r²SCAN+rVV10's structures, and not those methods' own minima or saddles. RPBE has no dispersion term, so can put a state that dispersion binds, as it does a large adsorbed molecule, far too high.", "search": "Paths were searched with the potential PET-MAD (PET-MAD-S 1.6, learned from r²SCAN without spin), with D3(BJ) added. From 6 choices of reacting atoms it relaxed 97 poses with the bonds half made, tried to climb from 19 of them to saddles, and drove the bonds from 10 other starts, and found 17 paths, repeats included. The choices were of these sorts: with only F drawn to Mo; with F drawn to Mo and C to N; with F drawn to Mo and C to Mo. 6 of the lowest paths were then tried in DFT. The record gives one that runs downhill from the gas if there is one, and otherwise the lowest, preferring those without side reactions. Each saddle has a negative curvature in DFT, and was followed down on both sides. A lower path, or another reaction altogether, may exist. Any barrier between the gas and the path's start wasn't searched for in DFT. Beside those counts, a second search from 40 new starts, with another learned potential, offered DFT no further path. The lowest product was sought from poses of the whole gas, and then by 372 relaxations in another learned potential, with the fragments set down at random sites or as in like cases' products. DFT relaxed 4 of the forms that those searches gave. The times that are listed leave out those searches' runs on the potentials.", "zero_point_terms": "They are harmonic, from the vibrations of 9 atoms at and around the reacting bonds, with all the others held.", "warnings": "The optimiser's points go through the program's interface for dynamics, which can warn of a trajectory's energy whenever the search jumps to an unrelated structure. A real change of electronic state at a given structure shows against its single point, and is then listed as a doubt."}, "known_errors": ["This sort of step hasn't been checked against measurements. Where 17 saddles from the same search were set against experiments, mostly for small molecules on silicon and metals, r²SCAN+rVV10's energy from the gas was off by 0.38 eV on average (70% of their mean size), and too low in 16. In a related check of 14 measured bonds of H, O, Cl and I atoms to metals, r²SCAN+rVV10 overbound by a mean 12% (28% in the four with a halogen), where RPBE erred by 5%.", "In a random 44 steps with a whole barrier, a harder search from another seed moved that by a mean 0.04 eV (3%), and lowered no highest saddle by over 0.05 eV, but in two it found only a barrier 0.3 or 0.5 eV (5 or 48%) higher. Of eight with a partial or stray path, it lowered one by 1.05 eV (75% of those barriers' mean). Of 11 with no barrier, it gave a saddle in one. ", "Energies are electronic ones, extrapolated to no smearing, with no zero-point, thermal or entropy terms and no spin–orbit coupling. They hold for this slab and coverage, and the slab's size wasn't varied for this case."], "doubts": ["Some of these results are doubtful; see the notes after them."], "reacting_bonds": {"mechanism_searched": "One C–F bond parts. The halves were drawn towards open atoms of the surface, but are free to end anywhere, or to part further.", "site_and_mechanism": "with only F drawn to Mo", "bonds_to_break": ["F101–C97"], "pairs_that_the_search_drew_together": ["Mo89–F101"]}, "outcome": "One saddle was found on the path. The lowest product found with no other bond of the gas parted is CH₃ (on 2 Mo) + F (on 1 Mo).", "values": [{"quantity": "barrier", "definition": "The energy of the saddle less that of the path's start.", "eV": {"r²SCAN+rVV10": 0.76, "rev-vdW-DF2": 0.7, "RPBE": 0.71}, "agreement": "The slab's 2 methods with dispersion span 0.06 eV, or 8% of r²SCAN+rVV10's value.", "zero_point_term_to_add_eV": {"r²SCAN+rVV10": -0.13}}, {"quantity": "saddle's energy from the gas", "definition": "The energy of the saddle less that of the reactants apart. It's negative where the saddle lies below the gas's level.", "eV": {"r²SCAN+rVV10": 0.19, "rev-vdW-DF2": 0.26, "RPBE": 0.78}, "agreement": "The slab's 2 methods with dispersion agree on the sign, and span 0.07 eV, or 37% of r²SCAN+rVV10's value. RPBE, without dispersion, has the same sign as r²SCAN+rVV10.", "zero_point_term_to_add_eV": {"r²SCAN+rVV10": -0.08}}, {"quantity": "reverse barrier", "definition": "The energy of the saddle less that of the path's end.", "eV": {"r²SCAN+rVV10": 2.7, "rev-vdW-DF2": 2.43, "RPBE": 2.35}, "agreement": "The slab's 2 methods with dispersion span 0.27 eV, or 10% of r²SCAN+rVV10's value.", "zero_point_term_to_add_eV": {"r²SCAN+rVV10": -0.03}}, {"quantity": "largest rise", "definition": "Each method's own largest rise from one state to a later one, between the reactants and the products, among the states that it calculated. In r²SCAN+rVV10 it's from the path's start to the saddle.", "eV": {"r²SCAN+rVV10": 0.76, "rev-vdW-DF2": 0.7, "RPBE": 0.78}, "agreement": "The slab's 2 methods with dispersion span 0.06 eV, or 8% of r²SCAN+rVV10's value.", "zero_point_term_to_add_eV": {"r²SCAN+rVV10": -0.13}}, {"quantity": "adsorption energy", "definition": "The energy of the path's start less that of the reactants apart. It's negative where the gas binds, before it reacts. Only places near the reacting sites were searched.", "eV": {"r²SCAN+rVV10": -0.58, "rev-vdW-DF2": -0.44, "RPBE": 0.07}, "agreement": "The slab's 2 methods with dispersion agree on the sign, and span 0.14 eV, or 24% of r²SCAN+rVV10's value. RPBE, without dispersion, has the opposite sign to r²SCAN+rVV10.", "zero_point_term_to_add_eV": {"r²SCAN+rVV10": 0.05}}, {"quantity": "reaction energy", "definition": "The energy of the path's end less that of the reactants apart. It's negative where the step releases energy. The product is the minimum in which this path ends, and may not be the lowest.", "eV": {"r²SCAN+rVV10": -2.51, "rev-vdW-DF2": -2.17, "RPBE": -1.57}, "agreement": "The slab's 2 methods with dispersion agree on the sign, and span 0.34 eV, or 14% of r²SCAN+rVV10's value. RPBE, without dispersion, has the same sign as r²SCAN+rVV10.", "zero_point_term_to_add_eV": {"r²SCAN+rVV10": -0.05}}, {"quantity": "reaction energy to the lowest product found", "definition": "The energy of the same bond's splitting, to the lowest product of a separate search over sites and conformers, which a learned potential proposed and DFT relaxed. No path to that product was calculated. This case's series take this value. In it C97 is bonded to H98, H100, H99, Mo73 and Mo90; F101 is bonded to Mo89.", "eV": {"r²SCAN+rVV10": -2.59, "rev-vdW-DF2": -2.24, "RPBE": -1.54}, "agreement": "The slab's 2 methods with dispersion agree on the sign, and span 0.35 eV, or 14% of r²SCAN+rVV10's value. RPBE, without dispersion, has the same sign as r²SCAN+rVV10."}], "rate_constants": {"about": "log₁₀ of rates in s⁻¹ over one saddle at one site, by harmonic transition-state theory. Each takes its method's energies, and r²SCAN+rVV10's quantum vibrations of the atoms that the zero-point terms cover, with those under 50 cm⁻¹ raised to that. The spread is that of the methods with dispersion. It isn't the whole error, since tunnelling, other paths, anharmonic motion and the other atoms' entropy are left out. None is given where a barrier is too low for the theory, or from a molecule that the method binds by under 3kT. They haven't been checked against measurements, and aren't rates of growth or etching.", "tables": [{"of": "From the gas over the saddle. It's for a free site and an ideal gas at 1 Torr, and holds while adsorbed molecules mostly desorb again. None is given where they would mostly fill the site.", "rates": [{"celsius": 25, "log10_per_second": {"r²SCAN+rVV10": 0.6, "rev-vdW-DF2": -0.7, "RPBE": -9.4}, "spread_in_decades": 1.3}, {"celsius": 250, "log10_per_second": {"r²SCAN+rVV10": 1.8, "rev-vdW-DF2": 1.0, "RPBE": -3.9}, "spread_in_decades": 0.8}, {"celsius": 600, "log10_per_second": {"r²SCAN+rVV10": 2.7, "rev-vdW-DF2": 2.3, "RPBE": -0.7}, "spread_in_decades": 0.4}]}, {"of": "From the path's start over the saddle. The molecule can desorb instead, so this doesn't rank gases by how readily they react.", "rates": [{"celsius": 25, "log10_per_second": {"r²SCAN+rVV10": 2.2, "rev-vdW-DF2": 3.2, "RPBE": null}, "spread_in_decades": 1.0}, {"celsius": 250, "log10_per_second": {"r²SCAN+rVV10": 7.1, "rev-vdW-DF2": 7.7, "RPBE": null}, "spread_in_decades": 0.6}, {"celsius": 600, "log10_per_second": {"r²SCAN+rVV10": 9.8, "rev-vdW-DF2": 10.1, "RPBE": null}, "spread_in_decades": 0.3}]}, {"of": "Backwards from the path's end over the saddle.", "rates": [{"celsius": 25, "log10_per_second": {"r²SCAN+rVV10": -31.6, "rev-vdW-DF2": -27.1, "RPBE": -25.7}, "spread_in_decades": 4.5}, {"celsius": 250, "log10_per_second": {"r²SCAN+rVV10": -11.9, "rev-vdW-DF2": -9.4, "RPBE": -8.6}, "spread_in_decades": 2.5}, {"celsius": 600, "log10_per_second": {"r²SCAN+rVV10": -1.5, "rev-vdW-DF2": 0.1, "RPBE": 0.6}, "spread_in_decades": 1.6}]}]}, "notes": ["In rev-vdW-DF2 the atoms' moments differ much from r²SCAN+rVV10's in the surface before the step, the path's start, the saddle and the path's end.", "In RPBE the atoms' moments differ much from r²SCAN+rVV10's in the surface before the step, the path's start, the saddle and the path's end."], "states": {"about": "All of these are r²SCAN+rVV10's, unless a key names another method. An atom's number is its place in the cell, and a bonded neighbour is any atom within about 1.3 times the sum of the covalent radii, which at a saddle can be a mere contact. Energies count from the surface before the step, with any arriving gas far away. An imaginary wavenumber is from DFT's curvature along a direction that the optimiser's model gave, so its size is a lower limit. Stiff vibrations are the harmonic ones above 1300 cm⁻¹, of the atoms around the reacting bonds alone. Atoms' moments are Hirshfeld's. Where a molecule has no bound empty level, its LUMO is a state of its box. A d band's centre is taken from 10 eV below the Fermi level to 5 eV above. The dipole is the whole cell's, and is positive where its positive end is on top.", "in_order": [{"state": "the surface before the step", "is": "a minimum", "bonded_neighbours_Å": {"Mo89": "N60 1.99, N85 2.14, N84 2.14"}, "bader_charges_e": {"Mo89": 0.94}, "moments_muB": {"cell": 0.0, "Mo89": 0.01}, "work_function_eV": 3.78, "d_band_centres_from_the_fermi_level_eV": {"Mo89": -0.63}, "cell's_moment_by_method_muB": {"r²SCAN+rVV10": 0.0, "rev-vdW-DF2": 0.0, "RPBE": 0.0}, "dipole_e_Å": 0.29}, {"state": "the arriving gas", "is": "a molecule of CH₃F", "lengths_Å": {"F101–C97": 1.39}, "stiff_vibrations_per_cm": [1481, 1491, 1491, 3025, 3110, 3112], "bonded_neighbours_Å": {"C97": "H99 1.09, H100 1.09, H98 1.09, F101 1.39", "F101": "C97 1.39"}, "bader_charges_e": {"C97": 0.62, "F101": -0.67}, "homo_lumo_gap_eV": {"r²SCAN+rVV10": 8.36}}, {"state": "the path's start", "is": "a minimum", "energy_eV": -0.58, "lengths_Å": {"F101–C97": 1.42, "Mo89–F101": 2.33}, "stiff_vibrations_per_cm": [1456, 1469, 1482, 3038, 3136, 3158], "bonded_neighbours_Å": {"Mo89": "N60 2.04, N84 2.15, N85 2.15, F101 2.33", "C97": "H98 1.09, H99 1.09, H100 1.09, F101 1.42", "F101": "C97 1.42, Mo89 2.33"}, "bader_charges_e": {"Mo89": 1.05, "C97": 0.51, "F101": -0.69, "sum over the atoms from the gas": -0.03}, "moments_muB": {"cell": 2.1, "Mo89": 0.0, "C97": 0.0, "F101": 0.0}, "work_function_eV": 3.33, "dipole_e_Å": 0.65}, {"state": "the saddle", "is": "a saddle", "energy_eV": 0.19, "lengths_Å": {"F101–C97": 1.85, "Mo89–F101": 2.06}, "imaginary_wavenumber_per_cm": 650, "stiff_vibrations_per_cm": [1411, 1415, 3089, 3262, 3282], "bonded_neighbours_Å": {"Mo89": "F101 2.06, N60 2.08, N84 2.14, N85 2.17", "C97": "H98 1.08, H99 1.08, H100 1.08", "F101": "Mo89 2.06"}, "bader_charges_e": {"Mo89": 1.18, "C97": 0.11, "F101": -0.65, "sum over the atoms from the gas": -0.36}, "moments_muB": {"cell": 0.61, "Mo89": 0.05, "C97": 0.33, "F101": 0.03}, "work_function_eV": 3.61, "dipole_e_Å": 0.43}, {"state": "the path's end", "is": "a minimum", "energy_eV": -2.51, "lengths_Å": {"F101–C97": 3.25, "Mo89–F101": 1.91}, "stiff_vibrations_per_cm": [1423, 1426, 2981, 3054, 3093], "bonded_neighbours_Å": {"Mo89": "F101 1.91, N60 2.12, N85 2.16, N84 2.16", "C97": "H100 1.09, H98 1.09, H99 1.10, Mo80 2.19", "F101": "Mo89 1.91"}, "bader_charges_e": {"Mo89": 1.31, "C97": -0.35, "F101": -0.69, "sum over the atoms from the gas": -1.08}, "moments_muB": {"cell": 0.3, "Mo89": 0.01, "C97": 0.0, "F101": 0.0}, "work_function_eV": 4.17, "dipole_e_Å": -0.02, "other_bonds_since_the_reactants": "Mo80–C97 formed"}]}, "structures": {"about": "Positions in Å of the reacting groups and the atoms that hold them, with the vacuum along +z. The minima and saddles are r²SCAN+rVV10's. The slab is periodic in its plane, so two bonded atoms may be printed a cell apart.", "the path's start": "N60 4.51 10.51 10.05; Mo80 1.49 10.50 11.96; N84 3.00 9.00 12.33; N85 6.02 12.02 12.32; Mo89 4.50 10.51 12.09; C97 3.39 10.45 15.22; H98 3.73 10.45 16.26; H99 2.86 9.53 14.97; H100 2.79 11.33 14.99; F101 4.55 10.50 14.41", "the saddle": "N60 4.50 10.51 10.04; Mo80 1.48 10.50 11.96; N84 2.98 8.99 12.32; N85 6.02 12.03 12.27; Mo89 4.50 10.48 12.12; C97 3.19 10.53 15.33; H98 3.74 10.55 16.25; H99 2.69 9.61 15.05; H100 2.78 11.46 14.96; F101 4.63 10.40 14.17", "the path's end": "N60 4.50 10.51 10.03; Mo80 1.47 10.48 12.04; N84 3.00 8.98 12.23; N85 6.03 12.04 12.27; Mo89 4.55 10.48 12.15; C97 1.39 10.33 14.22; H98 2.38 10.58 14.61; H99 1.16 9.31 14.55; H100 0.65 11.01 14.66; F101 4.64 10.40 14.06"}, "notes_on_the_results": {"doubts": ["In r²SCAN+rVV10 this slab is slightly lower with weak magnetic moments, which may be an artefact of the functional.", "The program warned of the electronic state or energy of the path's start (uncompensated moments).", "The program warned of the electronic state or energy of the saddle (uncompensated moments)."]}, "run_times": ["search for the step's paths with the learned potential PET-MAD and D3(BJ) (101 atoms): 1,206 s on 16 vCPUs (AMD EPYC).", "starts for a second search with the learned potential PET-MAD and D3(BJ) (101 atoms): 171 s on 8 vCPUs (Intel Xeon).", "searches for saddles and their ends with a learned potential, and not DFT (101 atoms): 95 s on one shared H100.", "r²SCAN+rVV10 relaxation, with the learned potential PET-MAD choosing the steps (96 atoms): 664 s on 16 vCPUs (Intel Xeon).", "a run of the DFT code that needed more memory (96 atoms): 3,945 s on 16 vCPUs (AMD EPYC).", "r²SCAN+rVV10 single point, with a search for lower electronic states, 11 runs (96 to 101 atoms): 1,887 to 6,627 s each on 32 vCPUs (AMD EPYC, AMD EPYC 9755, Intel Xeon, Intel Xeon 6975P-C, Intel Xeon Platinum 8488C).", "r²SCAN+rVV10 relaxation of a molecule in the DFT code, with the learned potential PET-MAD choosing the steps (5 atoms): 12 s on 8 vCPUs (AMD EPYC).", "r²SCAN+rVV10 single point of a molecule in the DFT code, with a search for lower electronic states (5 atoms): 22 s on 8 vCPUs (AMD EPYC).", "r²SCAN+rVV10 search for saddles and their ends in the DFT code, with the learned potential PET-MAD choosing the steps (101 atoms): 26,239 s on 32 vCPUs (Intel Xeon).", "r²SCAN+rVV10 relaxation, with the learned potential PET-MAD choosing the steps, 7 runs (101 atoms): 1,758 to 4,451 s each on 32 vCPUs (AMD EPYC 9755, Intel Xeon, Intel Xeon 6975P-C).", "rev-vdW-DF2 single point, with a search for lower electronic states, 2 runs (96 to 101 atoms): 317 to 450 s each on 32 vCPUs (AMD EPYC, AMD EPYC 9755).", "RPBE single point, with a search for lower electronic states, 2 runs (96 to 101 atoms): 248 to 502 s each on 32 vCPUs (AMD EPYC, Intel Xeon 6975P-C).", "rev-vdW-DF2 single point of a molecule in the DFT code, with a search for lower electronic states (5 atoms): 15 s on 8 vCPUs (AMD EPYC).", "RPBE single point of a molecule in the DFT code, with a search for lower electronic states (5 atoms): 9 s on 8 vCPUs (AMD EPYC).", "rev-vdW-DF2 single points on 3 structures in the DFT code, with a search for lower electronic states (101 atoms): 1,703 s on 32 vCPUs (Intel Xeon).", "RPBE single points on 3 structures in the DFT code, with a search for lower electronic states (101 atoms): 1,384 s on 32 vCPUs (AMD EPYC).", "r²SCAN+rVV10 force constants by finite differences in the DFT code, 3 runs (101 atoms): 3,957 to 5,556 s each on 32 vCPUs (AMD EPYC, Intel Xeon, Intel Xeon 6975P-C).", "r²SCAN+rVV10 force constants by finite differences in the DFT code (5 atoms): 70 s on 8 vCPUs (AMD EPYC).", "r²SCAN+rVV10 force constants by finite differences in the DFT code (96 atoms): 1,535 s on 16 vCPUs (Intel Xeon)."]}